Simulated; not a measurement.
{"formula": "Rb2CmF6", "space_group": "P-62m", "property": "band gap", "method": {"name": "HSE06, without phonons or spin–orbit coupling", "program": "dft", "known_error": "We have no test on such magnets, and in our tests on four magnetic dioxides of actinides HSE06 missed the measured gap by 0.3 eV on average."}, "notes": ["The least direct gap is taken within one spin.", "HSE06 with spin–orbit coupling isn't set up here for magnets.", "The remaining notes are on the crystal's structure and ground state.", "Nearly all the compounds of Cm from which the hull is built are copies of like elements' compounds, so a missing competing phase is likelier than usual.", "A partly filled 5f shell has several states in r²SCAN, and a calculation can end in one that is up to 0.1 eV per atom above the lowest, with another gap and another ranking of the magnetic orders.", "The ground state's moments on curium are the spins alone, without the orbital moments that spin–orbit coupling brings. The real moments on curium, and their order, may be quite different, or they may vanish.", "r²SCAN puts the filled 5f levels of curium too high and the empty ones too low, so the real gap may be much wider than r²SCAN's, as it was by 1.5 to 2 eV in our tests of three dioxides.", "The ground state's two gaps alone don't show whether spin–orbit coupling has inverted the bands.", "r²SCAN can choose the wrong magnetic order, or give one to a crystal that really has none."], "caution": "The crystal's structure or ground state is in some doubt; see the notes after the results.", "structure": {"cell": {"a": 6.809, "c": 3.683}, "sites": [["Rb", "2c", "1/3", "2/3", 0], ["Cm", "1b", 0, 0, 0.5], ["F", "3f", 0.2172, 0, 0], ["F", "3g", 0.6736, 0, 0.5]], "relaxed_in": "r²SCAN", "starting_structure": "a guess, made by putting other elements into another crystal's structure, with its cell estimated from like compounds, by learned potentials and a fit to DFT's volumes"}, "values": {"band_gap_eV": 1.9, "gap_type": "between opposite spins", "valence_top_at": "L", "conduction_bottom_at": "L", "least_direct_gap_eV": 1.95, "least_direct_gap_at": "L", "band_gap_with_spin_orbit_eV": null}, "ground_state": {"method": "r²SCAN", "program": "dft", "energy_above_hull_meV_per_atom": 31, "band_gap_eV": 0.26, "band_gap_with_spin_orbit_eV": 0.15, "magnetic_order": "ferromagnetic", "kind_of_order_is_decided_in_this_method": false}, "notes_on_the_results": {"notes": ["The valence top is in the minority spin, and the conduction bottom in the other.", "The remaining notes are on the crystal's structure and ground state.", "The crystal lies 31 meV per atom above another structure of this formula, one built by analogy with a form of Rb₂TbF₆, in space group C2/c.", "The magnetic order is undecided, since the lowest states are too close to rank with confidence.", "A distortion to a lower symmetry strains the crystal by up to 0.8% and shifts atoms by up to 0.05 Å, which is averaged out in the structure that is given."]}, "run_times": {"this_property": ["HSE06 single point with band energies, 2 runs (9 atoms, 54 k-points, bands at 7 k-points, spin-polarised): 1.7 to 1.9 min each on 16 vCPUs.", "PBEsol+U single point, 2 runs (9 atoms, 36 k-points, spin-polarised): 14 to 15 s each on 4 vCPUs (Intel Xeon).", "PBEsol+U search for the lowest filling of the orbitals (9 atoms, 36 k-points, spin-polarised, light settings): 44 s on 4 vCPUs (Intel Xeon).", "Together these used 62 vCPU-minutes."]}}